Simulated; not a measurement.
{"formula": "Ni4Rh4Pt", "space_group": "I4/mmm", "property": "Bader charges", "method": {"name": "r²SCAN, with Bader's analysis of the density", "program": "our DFT code", "known_error": "In our tests on over 100 crystals, our DFT code's and VASP's mean charges of an element differed by 0.01 e in the median, and by about 0.3 e at most, in perchlorates, where our DFT code's match a calculation with all the electrons."}, "notes": ["A Bader charge is not an oxidation state: in a salt it's usually smaller, and in an alloy it also counts how the atoms share the space.", "Our own script averages the atoms' charges, and gives any maximum of the density on a bond between two like atoms of a non-metal or metalloid to those atoms.", "Electrons between the atoms, as in an electride, count as an atom's unless the density has a maximum there.", "The values leave out spin–orbit coupling.", "The remaining notes are on the crystal's structure and ground state.", "The magnetic orders were compared without spin–orbit coupling, which is strong on Rh, and can change which is lowest.", "r²SCAN can give a metal moments that are too large, or that the real one lacks, and can choose the wrong order."], "values": {"mean_charges_e": {"Ni": 0.24, "Rh": -0.1, "Pt": -0.56}, "mean_basin_volumes_Å3": {"Ni": 10.5, "Rh": 14.1, "Pt": 16.8}}, "structure": {"cell": {"a": 7.916, "c": 3.677}, "sites": [["Ni", "8h", 0.3306, 0.3306, 0], ["Rh", "8i", 0.3319, 0, 0], ["Pt", "2a", 0, 0, 0]], "relaxed_in": "r²SCAN", "starting_structure": "a calculated one from the Alexandria database"}, "ground_state": {"method": "r²SCAN", "program": "our DFT code", "energy_above_hull_meV_per_atom": 37, "magnetic_order": "ferromagnetic"}, "run_times": {"this_property": ["Our DFT code, r²SCAN single point with Bader charges (9 atoms, 1,029 k-points, spin-polarised): 59 s on 16 vCPUs (Intel Xeon)."]}}